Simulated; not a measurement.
{"formula": "Ba3TiTa4O15", "space_group": "Pc", "property": "spin–orbit splittings at the band edges", "method": {"name": "r²SCAN with spin–orbit coupling", "program": "dft", "known_error": "In our tests on 11 semiconductors with no atom heavier than tellurium, r²SCAN's split-off energies were typically 5% under the measured ones (in Carrier and Wei, arXiv:cond-mat/0403409), while its gaps are usually too narrow, and its spin splittings have had only one test against measurement (Sakano et al., arXiv:1205.3005)."}, "notes": ["The bands, and so the gap, were made self-consistent with spin–orbit coupling, with no atom moved.", "Coordinates of k are in the reciprocal axes of the conventional cell.", "The remaining notes are on the crystal's structure and ground state.", "The gap in r²SCAN is typically 20 to 30% too narrow, by our tests."], "structure": {"cell": {"a": 3.979, "b": 12.619, "c": 12.558, "beta": 90.14}, "sites": [["Ba", "2a", 0, 0.0662, 0], ["Ba", "2a", 0.0001, 0.401, 0.3533], ["Ba", "2a", 0.0053, 0.2477, 0.6584], ["Ti", "2a", 0.4724, 0.1708, 0.4498], ["Ta", "2a", 0.4995, 0.325, 0.879], ["Ta", "2a", 0.5042, 0.4626, 0.5912], ["Ta", "2a", 0.5065, 0.0365, 0.7408], ["Ta", "2a", 0.4875, 0.2498, 0.1666], ["O", "2a", 0.0125, 0.0423, 0.7396], ["O", "2a", 0.0129, 0.3269, 0.8687], ["O", "2a", 0.0125, 0.4592, 0.5839], ["O", "2a", 0.011, 0.2488, 0.1624], ["O", "2a", 0.0267, 0.1737, 0.4552], ["O", "2a", 0.5125, 0.4649, 0.947], ["O", "2a", 0.5116, 0.031, 0.3809], ["O", "2a", 0.5133, 0.182, 0.8021], ["O", "2a", 0.5132, 0.3888, 0.7298], ["O", "2a", 0.5135, 0.3233, 0.5186], ["O", "2a", 0.5157, 0.1073, 0.5936], ["O", "2a", 0.5136, 0.0934, 0.1568], ["O", "2a", 0.5159, 0.2419, 0.0067], ["O", "2a", 0.5165, 0.405, 0.1728], ["O", "2a", 0.5169, 0.2513, 0.3195]], "relaxed_in": "r²SCAN", "starting_structure": "a calculated one from the Materials Project"}, "values": {"r²SCAN_gap_without_the_coupling_eV": 2.92, "r²SCAN_gap_with_the_coupling_eV": 2.88, "valence_top_at": "zone-boundary point k = (0.5, 0.5, 0)", "conduction_bottom_at": "near k = (0, 0, 0.42)", "valence_spin_splitting_meV": 0, "valence_spin_splitting_coefficient_α_eV_Å": "under 0.05", "conduction_spin_splitting_meV": 18, "conduction_spin_splitting_coefficient_α_eV_Å": 0.25}, "ground_state": {"method": "r²SCAN", "program": "dft", "energy_above_hull_meV_per_atom": 7, "magnetic_order": "none"}, "notes_on_the_results": {"notes": ["Without the coupling, neither edge is a threefold level that lies clear of the other bands, so no split-off energy is given.", "Spins at the valence edge: the band's two branches lie within 1 meV of each other. Near the zone-boundary point k = (0.5, 0.5, 0) they have no splitting that is linear in k, or one with a coefficient under 0.05 eV Å.", "Spins at the conduction edge: the band's two branches lie 18 meV apart. The edge lies 0.042 Å⁻¹ from the zone-boundary point k = (0, 0, 0.5), where time reversal makes them meet, and 4.7 meV lower than the band there. Near that point they part by 2αk, with a linear coefficient α of 0.25 eV Å along [2 0 −1] and next to nothing across it. The spins keep mostly to one axis, along [0 1 0]. Their component along it makes up 100% of their squared length, with each direction of k weighted by its splitting squared. But the spin–orbit field that splits the branches keeps less to one axis than the spins do, since they follow it more fully along some axes than along others. The field's share, which is the largest α² over the sum of α² along α's three principal axes, is 97%, and counts as the overall share. Rashba's pattern makes up 50% of the spins' squared length, with the same weights."]}, "run_times": {"this_property": ["r²SCAN+SOC single point with band energies (46 atoms, 20 k-points, with a search for the band edges over many further k-points): 5.4 min on 16 vCPUs (AMD EPYC)."]}}